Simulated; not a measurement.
{"formula": "LaYAl", "space_group": "I4mm", "property": "optical response and colour of a metal", "method": {"name": "r²SCAN", "program": "dft", "known_error": "In our tests on 21 metals, its reflectance near 633 nm missed the measured one by 4 percentage points in the median, but by 19 to 28 in copper, TiN and AuAl₂, and in an earlier test by 38 in VN."}, "notes": ["The spectrum is that of independent particles, without local fields or spin–orbit coupling. The free electrons' damping isn't calculated, but taken as 0.1 eV. The transitions between bands are smeared by 0.1 eV, and their lifetimes, which would smooth peaks and dips, are left out.", "A reflectance is a flat surface's at normal incidence, and the colour is that of its mirror reflection in daylight. They and ε are means over polarisations. The film is free-standing and has that mean ε, and the sunlight is AM1.5G. The sphere is far smaller than the wavelength, and a value for a range is a mean over photon energy. The dip is the lowest clear local minimum from 390 to 750 nm, and its place is only rough.", "r²SCAN misplaces the f levels of La, so the transitions from or to them are unreliable.", "The lowest plasmon is taken as the first energy at which ε₁ rises through zero with an ε₂ under 2, or under 5 if that zero is sharp. The strongest peak of energy loss can lie far higher. Over 8 eV ε₁ often grazes zero, so the plasmon can be many eV wide, and another zero could have counted. Its energy hasn't been tested against measurement."], "values": {"unscreened_plasma_energy_of_free_electrons_eV": 3.06, "least_unscreened_plasma_energy_over_polarisations_eV": 2.44, "polarisation_of_plasmon_and_onset": "across c", "lowest_plasmon_eV": 11.69, "interband_onset_eV": null, "reflectance_percent": {"450 nm": 51, "550 nm": 57, "633 nm": 63, "650 nm": 61}, "permittivity_at_633_nm": {"ε1": -7.6, "ε2": 21}, "dip_in_reflectance": {"wavelength_nm": 430, "reflectance_percent": 49}, "interband_ε2": {"0.5 eV": 84, "0.75 eV": 53, "1 eV": 44, "1.25 eV": 32, "1.5 eV": 21, "2 eV": 19, "3 eV": 12, "5 eV": 5.9}, "plasmonic_quality_−ε1/ε2_at_633_nm": 0.36, "colour_CIELAB": {"L*": 81, "a*": 2, "b*": 7, "C*": 7}, "sunlight_absorbed_by_an_opaque_piece_percent": 39, "daylight_through_a_10_nm_film_percent": 28, "width_of_hyperbolic_range_eV": 0.0, "absorption_of_a_small_sphere_in_water_um2_per_um3": {"400 to 700 nm": 19, "700 to 1350 nm": 5.3}, "mean_interband_ε2_from_800_to_2500_nm": 44}, "structure": {"cell": {"a": 3.517, "c": 14.229}, "sites": [["La", "2a", 0, 0, 0], ["Y", "2a", 0, 0, 0.2851], ["Al", "2a", 0, 0, 0.6512]], "relaxed_in": "r²SCAN", "starting_structure": "a calculated one from the Alexandria database"}, "ground_state": {"method": "r²SCAN", "program": "dft", "energy_above_hull_meV_per_atom": 95, "magnetic_order": "none"}, "notes_on_the_results": {"notes": ["The free electrons' plasma energy is 3.06 eV (3.3 across c and 2.4 along c). The plasmon is given for light polarised across c, where the crystal conducts best. That polarisation's ε₁ first rises through zero at 0.38 eV, but with an ε₂ of 90 that is too damped to count as a plasmon. The lowest zero that is sharp, or has little loss, is the plasmon at 11.69 eV. By axis, the lowest plasmons are: none under 8 eV (a zero at 0.38 eV is too damped) across c and 4.58 eV (a zero at 0.24 eV is too damped) along c.", "Up to 8 eV, the mean ε₂ of the transitions between bands has a local peak of 84 at 0.5 eV. For light polarised across c, the ε₂ of the transitions between bands is already over 1 at 0.3 eV, the lowest energy that is looked at, so no onset is given. A clear window, in which it stays under 1 just above the plasmon, is looked for only where the plasmon lies under 5 eV.", "At 633 nm, depending on the polarisation, it reflects 60% across c and 69% along c, a contrast of 9 points.", "The absorption of a small sphere of it in water has no strong, clear peak between 0.5 and 5 eV, but rises to 81 μm² per μm³ by 5 eV. The sphere's plasmon needs ε₁ near −3.5 and a small ε₂.", "From 0.48 eV to 0.90 eV, ε₁ is negative for one polarisation and positive for another, and that is the widest of several such stretches. But to count as hyperbolic it has to be larger in size than ε₂ in both, and no such range is 0.05 eV wide. Within that stretch it comes nearest at 0.56 eV, where ε is −11 + 83i across c and 13 + 89i along c."]}, "run_times": {"this_property": ["r²SCAN single point with independent-particle optics (3 atoms, 675 k-points, 55 bands, k·p interpolation between the k-points): 55 s on 4 vCPUs (Intel Xeon)."]}}